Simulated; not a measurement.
{"formula": "La2CoIr3P4", "space_group": "P-4m2", "property": "relaxed structure and formation energy", "method": {"name": "r²SCAN", "program": "dft", "known_error": "On magnetic metals in our tests, it missed measured formation enthalpies by 0.08 eV per atom and volumes by 2% on average. Its competing phases and elements may have used any of our builds. Put on one zero, their energies agreed within 0.13 meV per atom in nine of ten, but about one magnetic run in fifty ended in another state."}, "notes": ["A learned potential took the relaxation's first steps, and DFT finished it. No distortion of lower symmetry was looked for, except any that an order of spins or orbitals brings, so the crystal may be unstable against one.", "The values with spin–orbit coupling rest on a further run, with no atom moved and the spins started along c. All the others leave it out.", "The hull is built from a list of measured and predicted phases of these elements, in the same method. Most of those were relaxed by a learned potential and then loosely by DFT, which in a few left the potential's cell as it was.", "In our tests the cohesive energies of 22 transition metals missed by 0.4 eV per atom on average, and a compound carries its elements' errors in proportion.", "The states at the Fermi level are averaged over about 0.1 eV.", "A label such as Ir1 counts that element's sites, in the structure's order.", "Our list of phases has no other structure of this formula, so none was compared.", "r²SCAN puts the magnetic metals Cr, Fe and Co too low in energy beside many of their compounds, so one that has been made can seem unstable, most of all where that element is among its competing phases. In our tests, the formation energies of CoSb, Co₂P, Zr₂Co, HfCo₂, FeGe, FeSi and Cr₃Si lay about 0.1 to 0.2 eV per atom above measured ones, but those of Pt's alloys with Cr or Fe (CrPt₃, FePt, FePt₃ and Fe₃Pt) lay about as far below.", "r²SCAN can give a metal moments that are too large, or that the real one lacks, and can choose the wrong order."], "values": {"formation_energy_eV_per_atom": -1.088, "energy_above_hull_meV_per_atom": 29, "cohesive_energy_eV_per_atom": 5.84, "band_gap_eV": 0.0, "states_at_fermi_level_per_eV_per_atom": 0.43, "unenhanced_sommerfeld_coefficient_mJ_per_K2_per_mol_of_atoms": 1.01, "density_g_per_cm3": 10.24, "volume_Å3_per_atom": 16.83, "magnetic_order": "antiferromagnetic", "kind_of_order_is_decided_in_this_method": true, "net_moment_μB_per_formula_unit": 0.0, "formation_energy_with_spin_orbit_eV_per_atom": -1.081, "band_gap_with_spin_orbit_eV": 0.0, "states_at_fermi_level_with_spin_orbit_per_eV_per_atom": 0.44, "dimensions_of_bonding": 3, "is_polar": false, "nearest_neighbours_Å": {"Ir–P": 2.36, "Co–P": 2.43, "La–P": 3.14}, "neighbours": {"La": "8 P (4 at 3.14 and 4 at 3.22 Å), 2 Co at 3.20 Å and 7 Ir (2 at 3.20, 4 at 3.24 and 1 at 3.38 Å) [1 more P at 3.61 Å]", "Co": "4 P at 2.43 Å, 4 Ir at 2.98 Å and 4 La at 3.20 Å [CoP₄ tetrahedron, angles 104 to 121°]", "Ir1": "4 P at 2.43 Å, 4 Co at 2.98 Å and 4 La at 3.20 Å [IrP₄ tetrahedron, angles 104 to 121°]", "Ir2": "5 P (4 at 2.36 and 1 at 2.47 Å) and 5 La (4 at 3.24 and 1 at 3.38 Å) [distorted IrP₅ square pyramid]", "P1 and P2": "4 Ir at 2.36 Å and 4 La at 3.14 Å", "P3": "2 Co at 2.43 Å, 3 Ir (2 at 2.43 and 1 at 2.47 Å) and 4 La at 3.22 Å"}, "shortest_distances_of_other_pairs_Å": {"Ir–Ir": 3.65}, "lowest_mixture_of_other_formulas": [{"formula": "LaIr2P2", "space_group": "C2", "share_of_atoms": 0.75, "formation_energy_eV_per_atom": -1.153, "structure_is_from": "our own calculations"}, {"formula": "LaCo2P2", "space_group": "I4/mmm", "share_of_atoms": 0.25, "formation_energy_eV_per_atom": -1.01, "structure_is_from": "the Materials Project"}], "energy_above_that_mixture_meV_per_atom": 29}, "structure": {"cell": {"a": 4.217, "c": 9.464}, "sites": [["La", "2g", 0, 0.5, 0.2545], ["Co", "1a", 0, 0, 0], ["Ir", "1b", 0.5, 0.5, 0], ["Ir", "2g", 0, 0.5, 0.6116], ["P", "1c", 0.5, 0.5, 0.5], ["P", "1d", 0, 0, 0.5], ["P", "2g", 0, 0.5, 0.8728]], "relaxed_in": "r²SCAN", "before_relaxation": {"source": "a calculated one from the Alexandria database", "space_group": "P-4m2", "cell": {"a": 4.222, "c": 9.5}, "sites": [["La", "2g", 0, 0.5, 0.2546], ["Co", "1a", 0, 0, 0], ["Ir", "1b", 0.5, 0.5, 0], ["Ir", "2g", 0, 0.5, 0.6132], ["P", "1c", 0.5, 0.5, 0.5], ["P", "1d", 0, 0, 0.5], ["P", "2g", 0, 0.5, 0.8709]]}}, "notes_on_the_results": {"notes": ["Through its 8 P, La shares faces with 4 La and 5 Ir, edges with 4 La, 2 Co and 2 Ir, and corners with 4 La, 4 Co and 8 Ir. Through its 4 P, Co shares edges with 4 La and 4 Ir, and corners with 8 La, 4 Co (Co–P–Co 121°) and 4 Ir. Through its 4 P, Ir1 shares edges with 4 La and 4 Co, and corners with 8 La and 8 Ir (Ir–P–Ir 120 to 121°). Through its 5 P, Ir2 shares faces with 5 La, edges with 4 Ir, and corners with 4 La, 2 Co and 6 Ir (Ir–P–Ir 120 to 127°).", "The formation energy is relative to double hcp La, ferromagnetic fcc Co (lower in r²SCAN than its usual form), fcc Ir and black P (measured enthalpies usually start from red P or else from white P, which lies higher)."]}, "run_times": {"relaxation_and_ground_state": ["The learned potential PET-OMat, first guess at the structure, which DFT may not use (10 atoms): 10 s on 4 vCPUs (AMD EPYC).", "r²SCAN single point, 6 runs (10 atoms): from 13 s (294 k-points, light settings) to 32 s (392 k-points, spin-polarised, light settings) on 4 vCPUs (AMD EPYC), summing to 2.3 min.", "r²SCAN single point, 7 runs (spin-polarised): from 14 s (20 atoms, 147 k-points, light settings) to 42 s (20 atoms, 192 k-points, light settings) on 16 vCPUs (AMD EPYC), summing to 3.0 min.", "r²SCAN relaxation, 2 runs (10 atoms, spin-polarised): 18 s (256 k-points, 5 steps) and 27 s (576 k-points, 4 steps) on 16 vCPUs (AMD EPYC).", "r²SCAN single point with band energies (20 atoms, 288 k-points, bands at 91 k-points, spin-polarised): 43 s on 16 vCPUs (AMD EPYC).", "r²SCAN single point with density of states (20 atoms, 75 k-points, 600-point k-mesh for the density of states, spin-polarised): 33 s on 16 vCPUs (AMD EPYC).", "r²SCAN+SOC single point with density of states (20 atoms, 75 k-points, 600-point k-mesh for the density of states): 69 s on 16 vCPUs (AMD EPYC).", "Together these used 1.8 vCPU-hours."]}}